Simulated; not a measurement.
{"formula": "Ag8TiS6", "space_group": "Pna2_1", "property": "refractive index and optical absorption", "method": {"name": "r²SCAN by independent particles, moved to HSE06's gap, without excitons, local fields, phonons or spin–orbit coupling", "program": "dft", "known_error": "In our tests on 54 crystals with direct gaps over 1.2 eV, it missed the refractive index measured below the gap by 3% on average, while Abbe numbers were about a quarter too high, and absorption near the edge was often only half the measured."}, "notes": ["The onsets share the error of HSE06's gap. In our tests on nine compounds of Cu with an early transition metal, HSE06 was usually too wide, by 0.3 eV on average, and in two such oxides of Ag it was within 0.25.", "The remaining notes are on the crystal's structure and ground state.", "r²SCAN puts Cu's and Ag's filled d levels too high, so such a compound's gap is typically 0.6 to 1.1 eV too narrow, and can close."], "caution": "Some of these results are doubtful; see the notes after them.", "values": {"refractive_index_at_long_wavelengths": 2.86, "electronic_permittivity": 8.18, "refractive_index_at_589_nm": 3.37, "refractive_index_at_589_nm_by_polarisation": {"along a": 3.33, "along b": 3.45, "along c": 3.33}, "birefringence_at_long_wavelengths": 0.014, "birefringence_at_589_nm": 0.123, "abbe_number": null, "onset_of_direct_absorption_at_1_per_μm_eV": 1.76, "onset_above_band_gap_eV": 0.24, "onset_of_direct_absorption_at_10_per_μm_eV": 2.37, "direct_absorption_at_589_nm_per_μm": 4.0, "efficiency_of_an_ideal_solar_cell_0.5_μm_thick_by_direct_absorption_percent": 24.2}, "structure": {"cell": {"a": 15.195, "b": 7.483, "c": 10.641}, "sites": [["Ag", "4a", 0.0153, 0.0061, 0], ["Ag", "4a", 0.0464, 0.2232, 0.2279], ["Ag", "4a", 0.0847, 0.6079, 0.5602], ["Ag", "4a", 0.0895, 0.5673, 0.9076], ["Ag", "4a", 0.1268, 0.2295, 0.7587], ["Ag", "4a", 0.2281, 1.0107, 0.9452], ["Ag", "4a", 0.2282, 0.8816, 0.5591], ["Ag", "4a", 0.2377, 0.5537, 0.7284], ["Ti", "4a", 0.1251, 0.7412, 0.2327], ["S", "4a", 0.0024, 0.7176, 0.1099], ["S", "4a", 0.1272, -0.0155, 0.3631], ["S", "4a", 0.1241, 0.8027, 0.7478], ["S", "4a", 0.1192, 0.2623, -0.0038], ["S", "4a", 0.121, 0.4856, 0.347], ["S", "4a", 0.2448, 0.7399, 0.1023]], "relaxed_in": "r²SCAN", "starting_structure": "a measured one from the Crystallography Open Database"}, "ground_state": {"method": "r²SCAN", "program": "dft", "energy_above_hull_meV_per_atom": 4, "magnetic_order": "none"}, "notes_on_the_results": {"notes": ["Every transition is moved up by 0.57 eV, which makes the least direct gap 1.53 eV, as in HSE06. That is also its band gap, to within 0.02 eV.", "The transition across r²SCAN's least direct gap, at Γ, is weak: its Kane energy 2|p|²/m is 0.05 eV, as a mean over polarisations (0.15 along a, 0.00 along b and 0.00 along c). The first transition at that point whose mean Kane energy is 1 eV or more lies 0.23 eV higher.", "Some polarisation reaches 1 per μm at 1.72 eV, and at 1.91 eV all of them do, a spread of 0.19 eV. By axis, it is first reached at 1.72 eV along a, 1.91 eV along b and 1.77 eV along c.", "Up to 9 eV, the mean ε₂, smoothed by 0.1 eV, has a peak of 8.7 at 3.7 eV.", "Light of 589 nm lies above the direct gap, so the index there is the real part of a complex one, which we haven't tested and which can change fast with the wavelength. The mean index rises by 0.2533 from 656 to 486 nm, for an Abbe number of 9.4, which doesn't count, since the crystal absorbs at or near those wavelengths.", "Sunlight (AM1.5G) offers 28.5 mA/cm² above the band gap of 1.52 eV, of which a film 500 nm thick on a mirror, with no reflection at its front, absorbs 21.7. With only the radiative loss of a perfect absorber with that gap, a film's efficiency would be 24.2%.", "The remaining notes are on the crystal's structure and ground state.", "The crystal's relaxation moved far from the starting structure."]}, "run_times": {"this_property": ["HSE06 single point with band energies (60 atoms, 4 k-points, bands at 1 k-point): 70 s on 32 vCPUs (AMD EPYC).", "r²SCAN single point with independent-particle optics (60 atoms, 36 k-points, 18-point k-mesh for the optics, 650 bands, k·p interpolation between the k-points): 3.9 min on 16 vCPUs (AMD EPYC).", "r²SCAN single point with independent-particle optics (60 atoms, 36 k-points, 1 k-point for the optics, 103 empty bands): 3.4 min on 16 vCPUs (AMD EPYC).", "Together these used 2.6 vCPU-hours."]}}